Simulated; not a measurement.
{"formula": "Sb4Se3S3", "space_group": "P2_1/m", "property": "refractive index and optical absorption", "method": {"name": "r²SCAN+rVV10 by independent particles, moved to HSE06's gap, without excitons, local fields, phonons or spin–orbit coupling", "program": "dft", "known_error": "In our tests on 54 crystals with direct gaps over 1.2 eV, it missed the refractive index measured below the gap by 3% on average, while Abbe numbers were about a quarter too high, and absorption near the edge was often only half the measured."}, "notes": ["Local fields would lower the index and the absorption most for light polarised perpendicular to its chains. If p, d or f levels of Sb form a band edge, spin–orbit coupling mixes them, which can brighten a weak or forbidden transition, though not one that parity forbids, and can shrink the spread between polarisations.", "The onsets share the error of HSE06's gap. In our tests on 150 semiconductors to which it gave 1 to 4 eV, HSE06 missed the measured gap by 0.3 eV on average, and was up to about 1 eV too narrow in ionic ones.", "Coordinates of k are in the reciprocal axes of the conventional cell.", "The remaining notes are on the crystal's structure and ground state.", "Without spin–orbit coupling, a narrow gap in r²SCAN+rVV10 of a compound of Sb, Te, Hg or Tl can be too wide as well as too narrow."], "caution": "Some of these results are doubtful; see the notes after them.", "values": {"refractive_index_at_long_wavelengths": 3.54, "electronic_permittivity": 12.5, "refractive_index_at_589_nm": 4.52, "refractive_index_at_589_nm_by_polarisation": {"nearly perpendicular to the ab plane": 3.89, "at 5° from a": 4.72, "along b": 4.9}, "birefringence_at_long_wavelengths": 0.506, "birefringence_at_589_nm": 1.013, "abbe_number": null, "onset_of_direct_absorption_at_1_per_μm_eV": 1.68, "onset_above_band_gap_eV": 0.15, "onset_of_direct_absorption_at_10_per_μm_eV": 2.17, "direct_absorption_at_589_nm_per_μm": 7.6, "efficiency_of_an_ideal_solar_cell_0.5_μm_thick_by_direct_absorption_percent": 25.3}, "structure": {"cell": {"a": 11.366, "b": 3.913, "c": 11.876, "beta": 91}, "sites": [["Sb", "2e", 0.0246, 0.25, 0.3555], ["Sb", "2e", 0.4655, 0.25, 0.858], ["Sb", "2e", 0.6762, 0.25, 0.5312], ["Sb", "2e", 0.8296, 0.25, 0.0269], ["Se", "2e", 0.443, 0.25, 0.3698], ["Se", "2e", 0.697, 0.25, 0.2094], ["Se", "2e", 0.817, 0.25, 0.7128], ["S", "2e", 0.0586, 0.25, 0.8836], ["S", "2e", 0.1237, 0.25, 0.5415], ["S", "2e", 0.3784, 0.25, 0.0462]], "relaxed_in": "r²SCAN+rVV10", "starting_structure": "an ordered model of a disordered alloy, made by putting other elements into a structure from the Materials Project or the Crystallography Open Database and relaxing it with the learned potential PET-OMat"}, "ground_state": {"method": "r²SCAN+rVV10", "program": "dft", "energy_above_hull_meV_per_atom": 1, "magnetic_order": "none"}, "notes_on_the_results": {"notes": ["Every transition is moved up by 0.37 eV, which makes the least direct gap 1.64 eV, as in HSE06. The band gap in HSE06 is 1.53 eV, and without phonons nothing is absorbed between the two.", "The transition across r²SCAN+rVV10's least direct gap, at a point near k = (0.27, 0, −0.41), is weak: its Kane energy 2|p|²/m is 0.45 eV, as a mean over polarisations. The first transition at that point whose mean Kane energy is 1 eV or more lies 0.36 eV higher.", "Some polarisation reaches 1 per μm at 1.65 eV, and at 1.94 eV all of them do, a spread of 0.29 eV. The first polarisation lies at 26° from a and the last along b, 90° apart.", "Up to 9 eV, the mean ε₂, smoothed, has a peak of 22 at 3.2 eV.", "Light of 589 nm lies above the direct gap, so the index there is the real part of a complex one, which we haven't tested and which can change fast with the wavelength. The mean index rises by 0.4727 from 656 to 486 nm, for an Abbe number of 7.5, which doesn't count, since the crystal absorbs at or near those wavelengths.", "Sunlight (AM1.5G) offers 27.8 mA/cm² above the band gap of 1.53 eV, of which a film 500 nm thick on a mirror, with no reflection at its front, absorbs 22.3 by direct transitions. With only the radiative loss of a perfect absorber with that gap, a film's efficiency would be 25.3%.", "Spin–orbit coupling, which is left out, narrows the band gap by 0.05 eV, but hardly changes the least direct one."]}, "run_times": {"this_property": ["HSE06 single point with band energies (20 atoms, 36 k-points, bands at 7 k-points): 44 s on 32 vCPUs (AMD EPYC).", "r²SCAN+rVV10 single point with independent-particle optics (20 atoms, 32 k-points, 95 empty bands): 25 min on 4 vCPUs (AMD EPYC).", "r²SCAN+rVV10 single point with independent-particle optics (20 atoms, 32 k-points, 1 k-point for the optics, 31 empty bands): 19 s on 16 vCPUs (AMD EPYC).", "Together these used 2.1 vCPU-hours."]}}